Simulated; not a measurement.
{"series": "Ions by the loss of Cp from PdCpX, in the gas", "what_changes": "the ligand X", "about": "These values are gathered from the members' own records, and the series may have further members that aren't given here. A pair of members is compared in the methods that have both. The methods disagree on it if two put it in opposite orders, each by more than any stated margin, and it's otherwise too close to tell if one is within that margin. Signs are counted likewise. A percentage is null where the mean size is within the margin. Agreement between methods doesn't show that they're right.", "quantities": [{"quantity": "the threshold at 0 K of dissociative attachment, with the electron on what is lost, in eV", "methods_and_checks": ["A threshold is the least energy that an electron has to bring for the parts at rest, with no barrier or resonance calculated, and a negative one means that the step gives out energy. Single points in PySCF, in a triple-zeta basis with diffuse functions (quadruple zeta for CCSD(T)), on ωB97X-D3(BJ) structures, with a shared spin–orbit shift and, unless the value is vertical, zero-point energy. A member may never have been made. Each ion has the lowest form that any start reached. Other isomers weren't searched for, and may lie lower. Thresholds of attachment aren't checked against measurements."], "members": [{"member": "e⁻ + PdCp2 → PdCp + Cp⁻ (X = Cp)", "note": "The methods disagree on the spin of PdCp2: the singlet is lower in B2GP-PLYP-D3(BJ), by up to 0.18 eV. The relaxed PdCp2 is taken as the triplet in every method. PdCp keeps 1 imaginary mode, of up to 122i cm⁻¹, which pushing the atoms that way didn't remove.", "ωB97M-V": 0.53, "PBE0-D3(BJ)": 0.76, "r²SCAN-D4": 1.03, "B2GP-PLYP-D3(BJ)": 0.83}, {"member": "e⁻ + PdCp(allyl) → Pd(allyl) + Cp⁻ (X = allyl, allyl)", "note": "ωB97M-V is 0.45 eV from CCSD(T) for this value, so the main value is unsure.", "ωB97M-V": 1.26, "PBE0-D3(BJ)": 1.38, "r²SCAN-D4": 1.56, "B2GP-PLYP-D3(BJ)": 1.63, "CCSD(T)": 1.71}, {"member": "e⁻ + PdCpH → PdH + Cp⁻ (X = H)", "ωB97M-V": 0.13, "PBE0-D3(BJ)": 0.21, "r²SCAN-D4": 0.43, "B2GP-PLYP-D3(BJ)": 0.46, "CCSD(T)": 0.42}, {"member": "e⁻ + PdCpF → PdF + Cp⁻ (X = F)", "note": "ωB97M-V is 0.37 eV from CCSD(T) for this value, so the main value is unsure. The singlet of PdCpF lies too close to its triplet to be sure of its spin.", "ωB97M-V": 0.27, "PBE0-D3(BJ)": 0.55, "r²SCAN-D4": 0.93, "B2GP-PLYP-D3(BJ)": 0.56, "CCSD(T)": 0.64}, {"member": "e⁻ + PdCp(NH2) → Pd(NH2) + Cp⁻ (X = NH2, amido)", "note": "ωB97M-V is 0.48 eV from CCSD(T) for this value, so the main value is unsure.", "ωB97M-V": 0.32, "PBE0-D3(BJ)": 0.48, "r²SCAN-D4": 0.74, "B2GP-PLYP-D3(BJ)": 0.77, "CCSD(T)": 0.8}, {"member": "e⁻ + PdCp(OH) → Pd(OH) + Cp⁻ (X = OH, hydroxo)", "note": "The methods disagree on the spin of PdCp(OH): the singlet is lower in B2GP-PLYP-D3(BJ), by up to 0.06 eV. The relaxed PdCp(OH) is taken as the triplet in every method. ωB97M-V is 0.35 eV from CCSD(T) for this value, so the main value is unsure.", "ωB97M-V": 0.27, "PBE0-D3(BJ)": 0.53, "r²SCAN-D4": 0.89, "B2GP-PLYP-D3(BJ)": 0.55, "CCSD(T)": 0.62}], "agreement": {"margin": 0.05, "all methods": {"on_each_member's_sign": {"agree": 6, "disagree": 0}, "on_each_pair's_order": {"agree": 12, "disagree": 2, "too_close_to_tell": 1}}, "PBE0-D3(BJ) against ωB97M-V": {"on_each_member's_sign": {"agree": 6, "disagree": 0}, "on_each_pair's_order": {"agree": 12, "disagree": 0, "too_close_to_tell": 3}, "mean_difference": 0.188, "mean_absolute_difference_as_percent_of_the_mean_size": 40.6, "mean_absolute_difference_in_changes_between_members_as_percent_of_their_mean_size": 23.0}, "r²SCAN-D4 against ωB97M-V": {"on_each_member's_sign": {"agree": 6, "disagree": 0}, "on_each_pair's_order": {"agree": 12, "disagree": 0, "too_close_to_tell": 3}, "mean_difference": 0.467, "mean_absolute_difference_as_percent_of_the_mean_size": 100.7, "mean_absolute_difference_in_changes_between_members_as_percent_of_their_mean_size": 43.8}, "B2GP-PLYP-D3(BJ) against ωB97M-V": {"on_each_member's_sign": {"agree": 6, "disagree": 0}, "on_each_pair's_order": {"agree": 12, "disagree": 0, "too_close_to_tell": 3}, "mean_difference": 0.337, "mean_absolute_difference_as_percent_of_the_mean_size": 72.7, "mean_absolute_difference_in_changes_between_members_as_percent_of_their_mean_size": 17.3}, "CCSD(T) against ωB97M-V": {"on_each_member's_sign": {"agree": 5, "disagree": 0}, "on_each_pair's_order": {"agree": 7, "disagree": 0, "too_close_to_tell": 3}, "mean_difference": 0.388, "mean_absolute_difference_as_percent_of_the_mean_size": 86.2, "mean_absolute_difference_in_changes_between_members_as_percent_of_their_mean_size": 20.8}}}, {"quantity": "the threshold at 0 K of dissociative ionisation, in eV", "methods_and_checks": ["A threshold is the least energy that an electron has to bring for the parts at rest, with no barrier or resonance calculated, and a negative one means that the step gives out energy. Single points in PySCF, in a triple-zeta basis with diffuse functions (quadruple zeta for CCSD(T)), on ωB97X-D3(BJ) structures, with a shared spin–orbit shift and, unless the value is vertical, zero-point energy. A member may never have been made. Each ion has the lowest form that any start reached. Other isomers weren't searched for, and may lie lower. The check that follows covers only the members that are marked as within it. On 16 measured thresholds of dissociative ionisation (of halomethanes, three hydrides and three carbonyls), ωB97M-V is off by a mean of 0.25 eV (2.1%), which passes the limit of 3% that was set beforehand, as do its trends."], "members": [{"member": "e⁻ + PdCp2 → PdCp⁺ + Cp + 2 e⁻ (X = Cp)", "note": "The methods disagree on the spin of PdCp2: the singlet is lower in B2GP-PLYP-D3(BJ), by up to 0.18 eV. The relaxed PdCp2 is taken as the triplet in every method.", "ωB97M-V": 9.3, "PBE0-D3(BJ)": 9.32, "r²SCAN-D4": 9.43, "B2GP-PLYP-D3(BJ)": 9.43}, {"member": "e⁻ + PdCp(allyl) → Pd(allyl)⁺ + Cp + 2 e⁻ (X = allyl, allyl)", "note": "ωB97M-V is 0.39 eV from CCSD(T) for this value, so the main value is unsure.", "ωB97M-V": 9.37, "PBE0-D3(BJ)": 9.46, "r²SCAN-D4": 9.6, "B2GP-PLYP-D3(BJ)": 9.69, "CCSD(T)": 9.76}, {"member": "e⁻ + PdCpH → PdH⁺ + Cp + 2 e⁻ (X = H)", "ωB97M-V": 10.45, "PBE0-D3(BJ)": 10.68, "r²SCAN-D4": 10.97, "B2GP-PLYP-D3(BJ)": 10.91, "CCSD(T)": 10.74}, {"member": "e⁻ + PdCp(NH2) → Pd(NH2)⁺ + Cp + 2 e⁻ (X = NH2, amido)", "note": "ωB97M-V is 0.60 eV from CCSD(T) for this value, so the main value is unsure. CCSD(T) is unsure, since its triples move it by 0.75 eV for this value.", "ωB97M-V": 9.85, "PBE0-D3(BJ)": 9.95, "r²SCAN-D4": 10.24, "B2GP-PLYP-D3(BJ)": 10.41, "CCSD(T)": 10.45}, {"member": "e⁻ + PdCp(OH) → Pd(OH)⁺ + Cp + 2 e⁻ (X = OH, hydroxo)", "note": "The methods disagree on the spin of PdCp(OH): the singlet is lower in B2GP-PLYP-D3(BJ), by up to 0.06 eV. The relaxed PdCp(OH) is taken as the triplet in every method. ωB97M-V is 0.44 eV from CCSD(T) for this value, so the main value is unsure.", "ωB97M-V": 11.0, "PBE0-D3(BJ)": 11.11, "r²SCAN-D4": 11.32, "B2GP-PLYP-D3(BJ)": 11.56, "CCSD(T)": 11.44}], "agreement": {"margin": 0.05, "all methods": {"on_each_member's_sign": {"agree": 5, "disagree": 0}, "on_each_pair's_order": {"agree": 10, "disagree": 0}}, "PBE0-D3(BJ) against ωB97M-V": {"on_each_member's_sign": {"agree": 5, "disagree": 0}, "on_each_pair's_order": {"agree": 10, "disagree": 0}, "mean_difference": 0.11, "mean_absolute_difference_as_percent_of_the_mean_size": 1.1, "mean_absolute_difference_in_changes_between_members_as_percent_of_their_mean_size": 9.8}, "r²SCAN-D4 against ωB97M-V": {"on_each_member's_sign": {"agree": 5, "disagree": 0}, "on_each_pair's_order": {"agree": 10, "disagree": 0}, "mean_difference": 0.318, "mean_absolute_difference_as_percent_of_the_mean_size": 3.2, "mean_absolute_difference_in_changes_between_members_as_percent_of_their_mean_size": 21.0}, "B2GP-PLYP-D3(BJ) against ωB97M-V": {"on_each_member's_sign": {"agree": 5, "disagree": 0}, "on_each_pair's_order": {"agree": 10, "disagree": 0}, "mean_difference": 0.406, "mean_absolute_difference_as_percent_of_the_mean_size": 4.1, "mean_absolute_difference_in_changes_between_members_as_percent_of_their_mean_size": 24.6}, "CCSD(T) against ωB97M-V": {"on_each_member's_sign": {"agree": 4, "disagree": 0}, "on_each_pair's_order": {"agree": 6, "disagree": 0}, "mean_difference": 0.43, "mean_absolute_difference_as_percent_of_the_mean_size": 4.2, "mean_absolute_difference_in_changes_between_members_as_percent_of_their_mean_size": 17.9}}}, {"quantity": "the threshold at 0 K of dissociative attachment, with the electron on what remains, in eV", "methods_and_checks": ["A threshold is the least energy that an electron has to bring for the parts at rest, with no barrier or resonance calculated, and a negative one means that the step gives out energy. Single points in PySCF, in a triple-zeta basis with diffuse functions (quadruple zeta for CCSD(T)), on ωB97X-D3(BJ) structures, with a shared spin–orbit shift and, unless the value is vertical, zero-point energy. A member may never have been made. Each ion has the lowest form that any start reached. Other isomers weren't searched for, and may lie lower. Thresholds of attachment aren't checked against measurements."], "members": [{"member": "e⁻ + PdCp2 → PdCp⁻ (rearranged) + Cp (X = Cp)", "note": "PdCp⁻ has 2 stretched or broken Pd–C bonds (3.37 Å). So this value isn't comparable with an intact ion's. The methods disagree on the spin of PdCp2: the singlet is lower in B2GP-PLYP-D3(BJ), by up to 0.18 eV. The relaxed PdCp2 is taken as the triplet in every method.", "ωB97M-V": 1.11, "PBE0-D3(BJ)": 1.2, "r²SCAN-D4": 1.35, "B2GP-PLYP-D3(BJ)": 1.15}, {"member": "e⁻ + PdCp(allyl) → Pd(allyl)⁻ (rearranged) + Cp (X = allyl, allyl)", "note": "Pd(allyl)⁻ has 1 stretched or broken Pd–C bond (3.87 Å). So this value isn't comparable with an intact ion's.", "ωB97M-V": 2.25, "PBE0-D3(BJ)": 2.2, "r²SCAN-D4": 2.26, "B2GP-PLYP-D3(BJ)": 2.41, "CCSD(T)": 2.44}, {"member": "e⁻ + PdCpH → PdH⁻ + Cp (X = H)", "ωB97M-V": 0.9, "PBE0-D3(BJ)": 0.82, "r²SCAN-D4": 0.83, "B2GP-PLYP-D3(BJ)": 0.98, "CCSD(T)": 0.91}, {"member": "e⁻ + PdCp(NH2) → Pd(NH2)⁻ + Cp (X = NH2, amido)", "ωB97M-V": 1.09, "PBE0-D3(BJ)": 1.13, "r²SCAN-D4": 1.19, "B2GP-PLYP-D3(BJ)": 1.18, "CCSD(T)": 1.24}, {"member": "e⁻ + PdCp(OH) → Pd(OH)⁻ + Cp (X = OH, hydroxo)", "note": "The methods disagree on the spin of PdCp(OH): the singlet is lower in B2GP-PLYP-D3(BJ), by up to 0.06 eV. The relaxed PdCp(OH) is taken as the triplet in every method.", "ωB97M-V": 0.87, "PBE0-D3(BJ)": 1.03, "r²SCAN-D4": 1.15, "B2GP-PLYP-D3(BJ)": 0.84, "CCSD(T)": 0.93}], "agreement": {"margin": 0.05, "all methods": {"on_each_member's_sign": {"agree": 5, "disagree": 0}, "on_each_pair's_order": {"agree": 7, "disagree": 1, "too_close_to_tell": 2}}, "PBE0-D3(BJ) against ωB97M-V": {"on_each_member's_sign": {"agree": 5, "disagree": 0}, "on_each_pair's_order": {"agree": 8, "disagree": 0, "too_close_to_tell": 2}, "mean_difference": 0.032, "mean_absolute_difference_as_percent_of_the_mean_size": 6.8, "mean_absolute_difference_in_changes_between_members_as_percent_of_their_mean_size": 20.9}, "r²SCAN-D4 against ωB97M-V": {"on_each_member's_sign": {"agree": 5, "disagree": 0}, "on_each_pair's_order": {"agree": 7, "disagree": 0, "too_close_to_tell": 3}, "mean_difference": 0.112, "mean_absolute_difference_as_percent_of_the_mean_size": 11.3, "mean_absolute_difference_in_changes_between_members_as_percent_of_their_mean_size": 31.3}, "B2GP-PLYP-D3(BJ) against ωB97M-V": {"on_each_member's_sign": {"agree": 5, "disagree": 0}, "on_each_pair's_order": {"agree": 8, "disagree": 0, "too_close_to_tell": 2}, "mean_difference": 0.068, "mean_absolute_difference_as_percent_of_the_mean_size": 6.4, "mean_absolute_difference_in_changes_between_members_as_percent_of_their_mean_size": 14.5}, "CCSD(T) against ωB97M-V": {"on_each_member's_sign": {"agree": 4, "disagree": 0}, "on_each_pair's_order": {"agree": 5, "disagree": 0, "too_close_to_tell": 1}, "mean_difference": 0.102, "mean_absolute_difference_as_percent_of_the_mean_size": 8.0, "mean_absolute_difference_in_changes_between_members_as_percent_of_their_mean_size": 14.5}}}]}